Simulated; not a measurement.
{"molecule": "SbCl2(NHMe)", "what": "The cross section and rate for the ionisation of dichloro(methylamido)antimony by electrons, with its polarisability, in the gas", "formula": "CH4Cl2NSb", "ligands": {"NHMe": "methylamido"}, "about": "Each species is calculated as one molecule in vacuum, in its lowest form found. Molecules are chosen to fill series, and some have never been made.", "series": ["The ions of MCl2(NHMe), in the gas", "The ions of Sb(NHMe)X2, in the gas", "The ions of SbCl2X, in the gas", "The ions of SbCl₃₋ₙ(NHMe)ₙ, in the gas"], "method": {"structure": "The lowest form found of the neutral, a singlet, from starts that the learned potential OrbMol-v2 proposed. It was relaxed in ωB97X-D3(BJ), in PySCF.", "cross_section": "The binary-encounter-Bethe (BEB) model of Kim and Rudd (Phys. Rev. A 50, 3954), a formula with no fitted constant, on the binding and kinetic energies of Hartree–Fock orbitals from PySCF 2.15.1. Those are in def2-TZVP. The level with the largest share (70%) of the orbital that ωB97X-D3(BJ)'s ion lacks is moved to ωB97M-V's vertical ionisation energy, as is any that lies above that, and the others keep Hartree–Fock's energies, which are often too deep. The rates depend strongly on those levels, so they're rougher than the peak. It's the total over all the ions that a collision gives, but leaves out excitation followed by autoionisation. Orbitals of like energies are listed together. Atoms beyond Ne have that basis uncontracted, and SBKJC core potentials, after Huo and Kim (Chem. Phys. Lett. 319, 576). Ionisation from those cores is left out.", "on_G₀W₀'s_levels": "The same sum, on ωB97X-D3(BJ)'s orbitals in that basis, with their binding energies from PySCF's G₀W₀ (density-fitted, by analytic continuation), and with no level moved. Each estimates a band of the photoelectron spectrum, without spin–orbit coupling, though beyond about 20 eV a real band often breaks up into satellites. Levels that DFT puts deeper than 40 eV only keep DFT's energies, and are marked so. A level's make-up is Löwdin's, in the free atoms' orbitals.", "dipole_and_polarisability": "ωB97M-V without its VV10 term, in PySCF, with all electrons in x2c-TZVPPall and diffuse functions. The polarisability is the electronic part alone, from the dipole in small static fields."}, "checks_against_measurements": ["On 13 measured peak cross sections of main-group molecules (etchants, CO2 and halides of Si, Ga, Ge and Sn), BEB on Hartree–Fock's levels is off by a mean of 1.54 Å² (20.6%), and it misses the limits that were set beforehand (20% in values, 50% in their differences, and 85% of those with the right sign). Its mean signed error is -9.8%, and its largest is 3.71 Å². Its differences between related molecules are 38% off, and 10 of the 11 that are clearly not zero have the right sign. On those 13, BEB on G₀W₀'s levels is off by 22.7%, and misses the limits too. On 7 more (alcohols, oxides of nitrogen and C2H2), which are too few to judge, the two are off by 12.5% and 20.6%, or 16.1% and 19.5% with a rough value for SiMe4.", "The rates, and the cross sections away from the peak, aren't checked.", "On 240 measured photoelectron bands up to 20 eV, of 50 small closed-shell molecules with no metal (matched in order), G₀W₀ is off by a mean of 0.24 eV (1.6%) and at most 1.0 eV, which passes the limit of 3% that was set beforehand. On 58 measured first bands of closed shells, many with heavy atoms, G₀W₀ is off by a mean of 0.15 eV (1.3%) and at most 0.5 eV, which passes the limit of 3% that was set beforehand. Radicals' aren't checked.", "On 16 measured polarisabilities (of hydrides, halides, three metallocenes and OsO4), ωB97M-V is off by a mean of 0.31 Å³ (3.6%), which passes the limit of 6% that was set beforehand, as do its trends. It had no case like this one, so this counts as unchecked."], "vertical_ionisation_energy_eV": {"ωB97M-V": 9.44, "PBE0-D3(BJ)": 9.27, "r²SCAN-D4": 9.14, "B2GP-PLYP-D3(BJ)": 9.45, "CCSD(T)": 9.54}, "Hartree–Fock_orbitals_[binding_eV,kinetic_eV,electrons]": [[10.5, 23.5, 2], [10.9, 37.0, 2, "moved to the ionisation energy"], [12.0, 24.3, 2], [12.6, 24.0, 4], [13.2, 21.9, 2], [14.0, 25.8, 2], [14.3, 23.0, 2], [15.8, 30.9, 2], [16.4, 26.3, 2], [17.6, 31.0, 2], [20.0, 20.6, 2], [24.8, 36.6, 2], [29.0, 14.6, 2], [29.6, 14.8, 2], [32.2, 44.9, 2], [306.3, 435.9, 2], [423.6, 601.9, 2]], "BEB_cross_section_Å²": {"10 eV": 0.0763, "12 eV": 0.583, "15 eV": 2.35, "20 eV": 5.95, "30 eV": 10.9, "50 eV": 14.7, "70 eV": 15.4, "100 eV": 14.7, "200 eV": 11.4, "500 eV": 6.53, "1000 eV": 3.92}, "its_peak": {"eV": 70, "Å²": 15.4}, "BEB_rate_coefficient_for_Maxwellian_electrons_m³_per_s": {"kT = 2 eV": {"value": 3.8e-16, "with_the_methods'_highest_and_lowest_ionisation_energies": [3.7e-16, 4.1e-16]}, "kT = 3 eV": {"value": 3.2e-15, "with_the_methods'_highest_and_lowest_ionisation_energies": [3.1e-15, 3.3e-15]}, "kT = 5 eV": {"value": 2.1e-14, "with_the_methods'_highest_and_lowest_ionisation_energies": [2.1e-14, 2.2e-14]}, "kT = 10 eV": {"value": 1.1e-13, "with_the_methods'_highest_and_lowest_ionisation_energies": [1.1e-13, 1.1e-13]}}, "on_G₀W₀'s_levels": {"G₀W₀_levels_[binding_eV,kinetic_eV,electrons,make-up]": [[9.7, 39.0, 2, "67% N 2p"], [10.3, 24.5, 2, "42% Cl 3p, 23% Sb 5p"], [11.3, 24.5, 2, "99% Cl 3p"], [11.7, 24.2, 4, "93% Cl 3p"], [12.4, 22.3, 2, "65% Cl 3p"], [13.2, 26.8, 2, "37% Cl 3p"], [13.4, 21.7, 2, "67% Cl 3p"], [14.8, 31.3, 2, "31% C 2p, 28% N 2p"], [15.2, 26.6, 2, "46% C 2p, 24% H 1s"], [16.3, 32.1, 2, "33% N 2p, 28% C 2p"], [18.3, 20.5, 2, "36% Sb 5s, 24% N 2p"], [22.1, 37.0, 2, "32% C 2s, 31% H 1s"], [24.5, 14.8, 2, "91% Cl 3s"], [25.1, 15.9, 2, "77% Cl 3s"], [27.6, 44.3, 2, "48% N 2s"], [280.3, 435.5, 2, "99% C 1s", "DFT's"], [392.4, 601.4, 2, "100% N 1s", "DFT's"]], "BEB_cross_section_Å²": {"10 eV": 0.0318, "12 eV": 0.666, "15 eV": 2.92, "20 eV": 7.01, "30 eV": 12.4, "50 eV": 16.5, "70 eV": 17.0, "100 eV": 16.2, "200 eV": 12.4, "500 eV": 7.06, "1000 eV": 4.22}, "its_peak": {"eV": 67, "Å²": 17.0}, "BEB_rate_coefficient_for_Maxwellian_electrons_m³_per_s": {"kT = 2 eV": 4.4e-16, "kT = 3 eV": 3.8e-15, "kT = 5 eV": 2.5e-14, "kT = 10 eV": 1.3e-13}, "agreement": "Its first level, at 9.73 eV, is 3% above ωB97M-V's vertical ionisation energy. Its peak is 11% above that on Hartree–Fock's levels, and its rate at kT = 3 eV is 18% above theirs."}, "in_ωB97M-V": {"dipole_moment_D": 3.1, "mean_polarisability_Å³": 13.4}, "atoms_in_ωB97X-D3(BJ)_Å": "Sb 0.000 0.000 0.000; Cl -1.075 2.002 -0.603; Cl 1.747 1.059 1.124; C -1.415 0.588 2.610; N -1.028 -0.429 1.635; H -2.237 1.223 2.262; H -0.556 1.228 2.816; H -1.706 0.109 3.547; H -1.750 -1.120 1.477", "run_times": ["ωB97X-D3(BJ) relaxations of a neutral species, with its vibrations, and its single points in four functionals and with spin–orbit coupling, and its ions at that structure, its Hartree–Fock orbitals and its dipole in small fields, in PySCF (9 atoms): 575 s on 8 vCPUs (AMD EPYC).", "ωB97X-D3(BJ) single points of a neutral and its cation, with the neutral's Hartree–Fock orbitals and G0W0 levels, in PySCF (9 atoms): 77 s on 4 vCPUs (Intel Xeon)."]}